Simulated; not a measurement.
{"material": "amorphous SiO₂/largely crystalline HfO₂ with an oxide layer of 50% In and 50% Mo", "family": "dipole layers between amorphous silica and largely crystalline hafnia", "design": {"dopant": "Mo", "codopant": "In", "share": 50}, "added_cations_1e14_per_cm2": {"In": 3.63, "Mo": 3.63}, "method": "Learned potentials made this structure. NEP89 quenched the two films, and PET-MAD relaxed them, and then, with every mass set to 25 u, melted the middle of the stack at 5000 K, held it at 3200 K for 4.5 ps, cooled it to 1400 K in 9 ps and then to 100 K, and relaxed it. r²SCAN at 500 eV (PAW, Γ point, dipole correction) then relaxed it for up to 12 steps, towards 0.12 eV/Å. Atoms tagged 0 stayed where the potentials put them, and those tagged 2 moved as one body. The undoped stacks' and crystalline oxides' values were calculated beforehand in the DFT code, with the same PAW files. A threshold shift is the vacuum step of a blank, which is the same stack with a layer of HfO₂, less this stack's.", "check_against_measurements": "This method missed its check: for six elements, differences between mean shifts were 0.32 V off, where 0.25 was allowed and predicting no change gives 0.44. That supports a large change's direction, and not its size. The other quantities are unchecked. No measured shift was compared for In. No measured shift was compared for Mo.", "limits": "There is no silicon channel, gate metal or fixed charge, and the layer was put at the interface by hand. The potentials have no explicit long-range electrostatics. PET-MAD's energies favour large dipoles more than r²SCAN's do, so it probably exaggerates differences between layers. The slab's free faces can set its gap. The melt's height is fixed by an assumed volume for each oxide, which the added thickness mostly repeats.", "note": "This is one small glass. Its step scatters from glass to glass by 0.6 to 1.2 V, depending on the layer, so only the mean of many is a prediction. A state's shares are as the DFT code divides it among the atoms, and another division would give other shares.", "zero_of_the_shifts": "The blank only adds HfO₂ to HfO₂, which should shift nothing, yet its vacuum step lies 0.26 ± 0.05 V from that of the stack with no layer, for an unknown cause. So the zero of these shifts is unsure by about that much, and those from the blank were mostly more negative than the measured ones. This layer's mean shift is negative from the blank and positive from the stack with no layer, so the calculation doesn't show which way it moves a threshold.", "threshold_shift_of_all_cells_V": {"mean": -0.236, "standard_error": 0.079, "cells": 126, "mean_from_the_stack_with_no_layer": 0.022}, "r2SCAN": {"vacuum_step_hafnia_less_silica_eV": -1.542, "slab_gap_eV": 2.271, "highest_filled_state_shares": {"O": 0.94, "Si": 0.0, "Hf": 0.05, "In": 0.01, "Mo": 0.0}, "lowest_empty_state_shares": {"O": 0.36, "Si": 0.0, "Hf": 0.04, "In": 0.01, "Mo": 0.58}, "threshold_shift_V": -0.051, "largest_force_left_eV_per_angstrom": 0.109, "dopants": {"In": {"effective_coordination_number": 5.12, "oxygen_bond_angstrom": 2.132, "share_of_its_oxygens_on_Si": 0.0, "share_of_its_oxygens_on_Hf": 0.83}, "Mo": {"effective_coordination_number": 4.41, "oxygen_bond_angstrom": 1.818, "share_of_its_oxygens_on_Si": 0.0, "share_of_its_oxygens_on_Hf": 0.75}}, "Si_O_Si_bridges": 47, "oxygens_on_one_Si": 2, "O_O_bonds": 0}, "structure_from_the_learned_potentials": {"cell_angstrom": [10.5, 10.5, 30.0], "elements": "O O O Si O O Si O O Si Si Si O O Si Si O Si O Si O Si Si Si O O Si O Si O O O Si Si O O Si O O Si O O Si O O O O O O O O O O Si O Si Si O O Si O O O O O O O O Si O O O O O O O Hf Hf Hf Hf Hf Hf O Hf O Hf O O O O Hf O Hf O O O Hf O O Hf O O O O O O Hf Hf O O O O Hf Hf O O O O O O O O O O Hf O O O O O Hf Hf Hf Hf O Hf O Hf O O O O O Hf In Mo Mo O O In O O O O Mo O O O In O Mo O In O O O O O O O", "tags": "10010000100000111011110111110010001010000100001011110011000110000111010121122221211111121222112222112211111121212121211121222121221122221212122111111111111111111111111111", "positions_angstrom": [[1.453, 10.281, 12.734], [1.394, 6.51, 7.48], [8.62, 4.161, 5.223], [0.396, 6.614, 11.084], [8.257, 10.079, 8.763], [5.277, 7.773, 5.695], [3.845, 8.242, 6.263], [9.301, 0.424, 6.661], [5.013, 8.397, 10.163], [4.896, 7.31, 8.973], [1.675, 0.043, 8.849], [8.517, 4.153, 8.351], [9.757, 8.275, 7.394], [2.667, 0.768, 7.812], [8.392, 10.037, 10.426], [7.008, 2.328, 11.126], [5.652, 2.42, 12.056], [6.628, 7.547, 6.549], [4.256, 5.97, 9.655], [2.686, 0.265, 11.857], [4.044, 2.25, 9.966], [7.316, 7.748, 12.361], [4.367, 3.67, 6.266], [4.545, 8.35, 11.725], [9.922, 10.066, 11.004], [9.865, 5.499, 11.659], [8.363, 5.041, 11.281], [0.431, 7.893, 12.101], [2.022, 5.938, 6.098], [6.277, 7.185, 8.116], [7.796, 8.667, 11.081], [3.202, 4.806, 6.131], [3.911, 0.792, 6.801], [8.727, 9.536, 7.312], [6.524, 2.634, 9.592], [3.847, 7.892, 7.867], [0.087, 9.481, 12.396], [3.892, 2.138, 5.843], [4.679, 3.568, 7.855], [0.535, 7.675, 8.201], [0.061, 2.708, 6.392], [7.985, 3.501, 11.708], [7.195, 4.681, 5.893], [7.486, 8.92, 6.481], [1.434, 8.998, 8.445], [0.747, 5.16, 5.381], [9.755, 9.856, 13.712], [3.81, 9.864, 6.02], [10.459, 7.148, 9.618], [7.646, 0.844, 11.077], [5.792, 8.145, 12.68], [3.099, 1.779, 12.294], [7.202, 4.192, 7.431], [10.064, 4.243, 6.043], [7.373, 6.173, 11.89], [3.367, 5.749, 11.022], [5.148, 2.332, 8.784], [7.341, 6.294, 5.832], [0.371, 0.977, 8.647], [4.137, 2.741, 11.509], [2.267, 0.138, 10.317], [2.702, 7.331, 5.508], [9.688, 4.899, 7.494], [8.979, 2.593, 8.468], [5.714, 4.137, 5.415], [1.77, 5.786, 10.832], [3.792, 4.316, 11.658], [8.251, 4.997, 9.673], [9.943, 1.676, 7.516], [3.618, 7.042, 11.967], [5.21, 1.019, 7.797], [3.912, 9.762, 12.13], [9.988, 0.764, 24.777], [9.937, 6.795, 20.946], [7.34, 0.69, 14.855], [1.239, 3.157, 22.761], [2.991, 4.574, 23.242], [1.239, 1.912, 24.349], [8.244, 7.156, 24.352], [10.015, 5.474, 19.35], [6.491, 4.576, 23.242], [6.577, 0.49, 19.558], [4.104, 7.91, 16.042], [8.531, 2.76, 20.699], [9.464, 4.463, 15.162], [4.543, 8.444, 20.571], [6.364, 7.388, 19.923], [8.25, 8.406, 22.769], [6.199, 9.768, 21.134], [1.24, 5.685, 22.962], [9.992, 9.821, 23.255], [1.242, 8.406, 22.769], [1.4, 2.525, 20.488], [10.189, 4.111, 20.875], [9.995, 8.453, 24.731], [2.99, 8.455, 24.725], [8.24, 1.91, 24.347], [2.988, 3.207, 24.717], [0.91, 1.25, 18.837], [6.391, 4.067, 18.213], [9.989, 3.206, 24.722], [4.739, 0.436, 22.958], [10.108, 9.36, 21.128], [10.132, 1.614, 21.042], [7.996, 9.429, 19.079], [8.853, 6.964, 18.588], [3.318, 5.523, 19.674], [2.564, 7.286, 17.216], [4.742, 5.689, 22.954], [1.052, 8.164, 16.001], [6.488, 3.206, 24.713], [3.077, 1.551, 20.763], [2.988, 9.823, 23.251], [7.025, 7.603, 17.978], [2.995, 6.012, 24.77], [5.127, 4.508, 19.758], [8.242, 0.433, 22.963], [7.562, 3.025, 16.731], [3.248, 6.892, 21.17], [2.832, 9.404, 21.052], [2.99, 0.766, 24.773], [0.517, 6.317, 17.393], [1.238, 0.434, 22.964], [4.737, 3.163, 22.758], [6.49, 9.824, 23.25], [6.556, 2.018, 21.059], [6.492, 6.013, 24.769], [2.948, 4.121, 21.145], [8.246, 3.157, 22.761], [8.243, 5.686, 22.958], [8.367, 9.532, 15.038], [4.618, 2.717, 20.67], [4.738, 1.912, 24.343], [4.743, 7.159, 24.348], [9.991, 6.011, 24.774], [9.992, 4.572, 23.246], [7.96, 4.317, 19.464], [1.242, 7.158, 24.353], [1.964, 4.201, 15.782], [6.493, 8.455, 24.722], [3.642, 7.59, 18.868], [4.741, 8.411, 22.766], [6.488, 0.766, 24.771], [1.279, 7.934, 20.747], [6.05, 1.952, 15.636], [9.408, 3.296, 16.372], [3.001, 3.557, 16.944], [9.835, 9.887, 16.726], [3.397, 5.495, 17.534], [1.141, 0.477, 16.916], [2.686, 1.835, 16.683], [10.094, 3.903, 17.896], [6.396, 5.847, 17.436], [4.877, 3.462, 16.441], [10.185, 7.94, 17.172], [5.47, 2.083, 18.78], [0.567, 8.617, 18.739], [2.412, 3.576, 18.768], [8.291, 8.046, 20.707], [1.402, 6.145, 19.607], [4.568, 9.49, 16.837], [5.123, 9.724, 18.672], [9.86, 0.065, 19.46], [7.995, 8.042, 13.765], [6.408, 9.03, 16.589], [8.277, 1.49, 19.131], [4.626, 0.371, 15.777], [10.334, 1.888, 15.872], [8.578, 7.785, 16.326], [2.765, 9.595, 17.322]]}, "structure_after_r2SCAN": {"cell_angstrom": [10.5, 10.5, 30.0], "elements": "O O O Si O O Si O O Si Si Si O O Si Si O Si O Si O Si Si Si O O Si O Si O O O Si Si O O Si O O Si O O Si O O O O O O O O O O Si O Si Si O O Si O O O O O O O O Si O O O O O O O Hf Hf Hf Hf Hf Hf O Hf O Hf O O O O Hf O Hf O O O Hf O O Hf O O O O O O Hf Hf O O O O Hf Hf O O O O O O O O O O Hf O O O O O Hf Hf Hf Hf O Hf O Hf O O O O O Hf In Mo Mo O O In O O O O Mo O O O In O Mo O In O O O O O O O", "tags": "10010000100000111011110111110010001010000100001011110011000110000111010121122221211111121222112222112211111121212121211121222121221122221212122111111111111111111111111111", "positions_angstrom": [[1.464, 10.271, 12.712], [1.394, 6.51, 7.48], [8.62, 4.161, 5.223], [0.443, 6.527, 11.046], [8.257, 10.079, 8.763], [5.277, 7.773, 5.695], [3.845, 8.242, 6.263], [9.301, 0.424, 6.661], [5.006, 8.391, 10.167], [4.896, 7.31, 8.973], [1.675, 0.043, 8.849], [8.517, 4.153, 8.351], [9.757, 8.275, 7.394], [2.667, 0.768, 7.812], [8.406, 9.962, 10.414], [7.044, 2.257, 11.102], [5.699, 2.33, 12.062], [6.628, 7.547, 6.549], [4.27, 5.96, 9.652], [2.71, 0.25, 11.851], [4.06, 2.247, 9.979], [7.302, 7.603, 12.219], [4.367, 3.67, 6.266], [4.565, 8.325, 11.733], [9.93, 9.952, 11.01], [9.827, 5.514, 11.66], [8.352, 4.98, 11.258], [0.636, 7.816, 12.009], [2.022, 5.938, 6.098], [6.277, 7.185, 8.116], [7.794, 8.562, 10.983], [3.202, 4.806, 6.131], [3.911, 0.792, 6.801], [8.727, 9.536, 7.312], [6.534, 2.598, 9.589], [3.847, 7.892, 7.867], [0.178, 9.351, 12.35], [3.892, 2.138, 5.843], [4.679, 3.568, 7.855], [0.535, 7.675, 8.201], [0.061, 2.708, 6.392], [8.032, 3.425, 11.669], [7.195, 4.681, 5.893], [7.486, 8.92, 6.481], [1.434, 8.998, 8.445], [0.747, 5.16, 5.381], [9.905, 9.484, 13.726], [3.81, 9.864, 6.02], [10.487, 7.079, 9.597], [7.666, 0.769, 11.073], [5.845, 8.137, 12.66], [3.147, 1.75, 12.314], [7.202, 4.192, 7.431], [10.064, 4.243, 6.043], [7.226, 6.041, 11.734], [3.407, 5.704, 11.025], [5.148, 2.332, 8.784], [7.341, 6.294, 5.832], [0.371, 0.977, 8.647], [4.186, 2.708, 11.525], [2.292, 0.13, 10.311], [2.702, 7.331, 5.508], [9.688, 4.899, 7.494], [8.979, 2.593, 8.468], [5.714, 4.137, 5.415], [1.806, 5.668, 10.83], [3.883, 4.29, 11.681], [8.273, 4.985, 9.661], [9.943, 1.676, 7.516], [3.655, 7.002, 11.97], [5.21, 1.019, 7.797], [3.926, 9.734, 12.145], [10.108, -0.166, 24.371], [9.982, 5.945, 20.562], [7.461, 0.11, 14.513], [1.359, 2.227, 22.355], [3.111, 3.644, 22.837], [1.359, 0.982, 23.943], [8.364, 6.226, 23.946], [10.08, 4.617, 19.02], [6.611, 3.646, 22.836], [6.694, -0.369, 19.138], [4.418, 7.133, 15.731], [8.655, 1.854, 20.297], [9.578, 3.755, 14.776], [4.647, 7.568, 20.172], [6.422, 6.532, 19.419], [8.37, 7.476, 22.364], [6.347, 8.856, 20.72], [1.36, 4.755, 22.556], [10.111, 8.891, 22.849], [1.362, 7.476, 22.363], [1.524, 1.653, 20.063], [10.279, 3.223, 20.511], [10.114, 7.523, 24.326], [3.11, 7.525, 24.319], [8.36, 0.98, 23.941], [3.108, 2.277, 24.312], [1.046, 0.433, 18.414], [6.505, 3.277, 17.83], [10.109, 2.276, 24.317], [4.859, -0.494, 22.553], [10.226, 8.489, 20.712], [10.265, 0.722, 20.607], [8.083, 8.556, 18.667], [8.967, 6.093, 18.163], [3.392, 4.672, 19.259], [2.748, 6.521, 16.74], [4.862, 4.759, 22.548], [1.152, 7.392, 15.58], [6.608, 2.276, 24.307], [3.212, 0.678, 20.298], [3.108, 8.893, 22.846], [7.177, 6.78, 17.516], [3.115, 5.082, 24.365], [5.216, 3.665, 19.351], [8.362, -0.497, 22.557], [7.683, 2.297, 16.348], [3.424, 5.995, 20.774], [2.948, 8.522, 20.68], [3.11, -0.164, 24.368], [0.724, 5.52, 17.036], [1.358, -0.496, 22.558], [4.857, 2.233, 22.353], [6.61, 8.894, 22.845], [6.671, 1.107, 20.645], [6.612, 5.083, 24.364], [3.063, 3.223, 20.72], [8.366, 2.227, 22.355], [8.362, 4.756, 22.553], [8.471, 8.995, 14.944], [4.735, 1.857, 20.246], [4.858, 0.982, 23.937], [4.863, 6.229, 23.943], [10.111, 5.081, 24.369], [10.112, 3.642, 22.841], [8.063, 3.449, 19.108], [1.362, 6.228, 23.948], [2.028, 3.511, 15.377], [6.613, 7.525, 24.317], [3.535, 6.814, 18.511], [4.861, 7.481, 22.361], [6.608, -0.164, 24.366], [1.394, 7.06, 20.34], [6.094, 1.316, 15.19], [9.514, 2.559, 15.959], [3.073, 2.82, 16.505], [9.972, 9.149, 16.578], [3.55, 4.724, 17.138], [1.274, -0.249, 16.462], [2.801, 1.105, 16.154], [10.198, 3.129, 17.496], [6.559, 5.022, 16.979], [4.96, 2.766, 16.059], [10.358, 7.097, 16.802], [5.612, 1.251, 18.35], [0.702, 7.756, 18.391], [2.492, 2.765, 18.307], [8.354, 7.208, 20.293], [1.465, 5.208, 19.344], [4.728, 8.786, 16.454], [5.151, 8.922, 18.302], [10.001, -0.83, 18.988], [8.138, 7.652, 13.551], [6.626, 8.416, 16.267], [8.405, 0.604, 18.714], [4.78, -0.348, 15.377], [10.439, 1.15, 15.459], [8.751, 7.037, 15.953], [2.894, 8.822, 16.794]]}, "run_times": ["melt and quench of 2 cells with the learned potential PET-MAD, 64 runs (170 atoms): 1,964 to 9,350 s each on 4 vCPUs (AMD EPYC, Intel Xeon).", "r²SCAN relaxation, 128 runs (170 atoms): 116 to 1,309 s each on 16 vCPUs (AMD EPYC, Intel Xeon).", "HSE06 single point, 4 runs (170 atoms): 805 to 995 s each on 16 vCPUs (Intel Xeon)."]}